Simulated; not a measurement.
{"formula": "LaTiPt2Zn", "space_group": "I-4m2", "property": "relaxed structure and formation energy", "method": {"name": "r²SCAN", "program": "dft", "known_error": "On alloys and other crystals with few anions or none in our tests, it missed measured formation enthalpies by 0.05 eV per atom and volumes by 1.5% on average. Its competing phases and elements may have used any of our builds. Put on one zero, their energies agreed within 0.13 meV per atom in nine of ten, but about one magnetic run in fifty ended in another state."}, "notes": ["A learned potential took the relaxation's first steps, and DFT finished it. No distortion of lower symmetry was looked for, except any that an order of spins or orbitals brings, so the crystal may be unstable against one.", "The values with spin–orbit coupling rest on a further run, with no atom moved and the spins started along c. All the others leave it out.", "The hull is built from a list of measured and predicted phases of these elements, in the same method. Most of those were relaxed by a learned potential and then loosely by DFT, which in a few left the potential's cell as it was.", "In our tests the cohesive energies of 22 transition metals missed by 0.4 eV per atom on average, and a compound carries its elements' errors in proportion.", "The states at the Fermi level are averaged over about 0.1 eV.", "Our list of phases has no other structure of this formula, so none was compared."], "caution": "Some of these results are doubtful; see the notes after them.", "structure": {"cell": {"a": 4.067, "c": 11.988}, "sites": [["La", "2a", 0, 0, 0], ["Ti", "2c", 0, 0.5, 0.25], ["Pt", "4e", 0, 0, 0.3853], ["Zn", "2d", 0, 0.5, 0.75]], "relaxed_in": "r²SCAN", "before_relaxation": {"source": "a calculated one from the Alexandria database", "space_group": "I-4m2", "cell": {"a": 4.075, "c": 12.113}, "sites": [["La", "2a", 0, 0, 0], ["Ti", "2c", 0, 0.5, 0.25], ["Pt", "4e", 0, 0, 0.3864], ["Zn", "2d", 0, 0.5, 0.75]]}}, "values": {"formation_energy_eV_per_atom": -0.933, "energy_above_hull_meV_per_atom": 52, "cohesive_energy_eV_per_atom": 5.22, "band_gap_eV": 0.0, "states_at_fermi_level_per_eV_per_atom": 0.93, "unenhanced_sommerfeld_coefficient_mJ_per_K2_per_mol_of_atoms": 2.19, "density_g_per_cm3": 10.76, "volume_Å3_per_atom": 19.83, "magnetic_order": "ferromagnetic", "kind_of_order_is_decided_in_this_method": true, "net_moment_μB_per_formula_unit": 0.52, "formation_energy_with_spin_orbit_eV_per_atom": -0.926, "band_gap_with_spin_orbit_eV": 0.0, "dimensions_of_bonding": 3, "is_polar": false, "nearest_neighbours_Å": {"Pt–Zn": 2.6, "Ti–Pt": 2.6, "La–Pt": 3.19}, "neighbours": {"La": "8 Pt at 3.19 Å, 4 Ti at 3.62 Å and 4 Zn at 3.62 Å", "Ti": "4 Pt at 2.60 Å, 4 Zn at 2.88 Å and 4 La at 3.62 Å", "Pt": "2 Ti at 2.60 Å, 2 Zn at 2.60 Å, 1 Pt at 2.75 Å and 4 La at 3.19 Å", "Zn": "4 Pt at 2.60 Å, 4 Ti at 2.88 Å and 4 La at 3.62 Å"}, "lowest_mixture_of_other_formulas": [{"formula": "LaPtZn", "space_group": "Pnma", "share_of_atoms": 0.6, "formation_energy_eV_per_atom": -0.972, "structure_is_by_analogy": true}, {"formula": "TiPt", "space_group": "P2_1/m", "share_of_atoms": 0.4, "formation_energy_eV_per_atom": -1.005, "structure_is_by_analogy": true}], "energy_above_that_mixture_meV_per_atom": 52}, "notes_on_the_results": {"notes": ["The formation energy is relative to double hcp La, ω-Ti (lower in r²SCAN than its usual form), fcc Pt and hcp Zn.", "DFT often gives a metal weak moments that the real one lacks, so this one's may not be real.", "Its states at the Fermi level have no value with spin–orbit coupling, since the ground state and the further runs with it and without it don't all have the same net moment, which may or may not be the coupling's doing."]}, "run_times": {"relaxation_and_ground_state": ["The learned potential PET-MAD, first guess at the structure, which DFT may not use (5 atoms): 12 s on 4 vCPUs (AMD EPYC).", "r²SCAN single point, 8 runs: from 8 s (5 atoms, 512 k-points, light settings) to 1.7 min (10 atoms, 256 k-points, spin-polarised, light settings) on 4 vCPUs (AMD EPYC), summing to 4.1 min.", "r²SCAN single point, 2 runs (10 atoms, spin-polarised): 33 s (288 k-points, light settings) and 38 s (432 k-points) on 16 vCPUs (AMD EPYC).", "r²SCAN relaxation (5 atoms, 400 k-points, spin-polarised, 4 steps): 36 s on 4 vCPUs (AMD EPYC).", "r²SCAN single point with band energies (5 atoms, 864 k-points, bands at 187 k-points, spin-polarised): 18 s on 16 vCPUs (AMD EPYC).", "r²SCAN single point with density of states, 2 runs (5 atoms, 243 k-points, 1,944-point k-mesh for the density of states, spin-polarised): 21 to 34 s each on 4 vCPUs (AMD EPYC).", "r²SCAN+SOC single point with density of states (5 atoms, 243 k-points, 1,944-point k-mesh for the density of states): 28 s on 16 vCPUs (AMD EPYC).", "Together these used 54 vCPU-minutes."]}}